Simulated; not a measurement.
{"formula": "Y2Co2Zn", "space_group": "C2/c", "property": "magnetic ordering temperature, exchange couplings and magnons", "method": {"name": "r²SCAN linear response, with a classical Monte Carlo", "program": "The DFT code and UppASD 6.0.2"}, "notes": ["The spins are turned slightly, with all the electrons free to relax, and the energy is mapped on E = −Σ J e·e over pairs of unit vectors, so a positive J favours parallel spins.", "The Curie–Weiss temperature is much rougher than an ordering temperature, and can have the wrong sign where couplings compete.", "A coupling's neighbours are the number of such pairs that an atom of its first site has, on average.", "The remaining notes are on the crystal's structure and ground state.", "r²SCAN puts the magnetic metals Cr, Fe and Co too low in energy beside many of their compounds, so one that has been made can seem unstable, most of all where that element is among its competing phases.", "r²SCAN can give a metal moments that are too large, or that the real one lacks, and can choose the wrong order."], "caution": "Some of these results are doubtful; see the notes after them.", "structure": {"cell": {"a": 9.495, "b": 5.38, "c": 7.509, "beta": 103.94}, "sites": [["Y", "8f", 0.1461, 0.1476, 0.1453], ["Co", "8f", 0.1478, 0.3481, 0.5056], ["Zn", "4e", 0, 0.628, 0.25]], "relaxed_in": "r²SCAN", "starting_structure": "a calculated one from the Alexandria database"}, "values": {"neel_temperature_K": 163, "mean_field_temperature_K": 448, "curie_weiss_temperature_K": 167, "model_keeps_the_order": true, "magnon_bandwidth_meV": 431, "fastest_magnon_speed_km_per_s": 54, "slowest_magnon_speed_km_per_s": 32, "mean_spins_by_hirshfeld_partitioning_μB": {"Co": 0.97}, "chief_couplings": [{"pair": "Co–Co", "distance_Å": 2.23, "neighbours": 1, "spins": "parallel", "J_meV": 86.7}, {"pair": "Co–Co", "distance_Å": 3.23, "neighbours": 1, "spins": "parallel", "J_meV": -2.6}, {"pair": "Co–Co", "distance_Å": 4.09, "neighbours": 2, "spins": "opposed", "J_meV": -5.5}, {"pair": "Co–Co", "distance_Å": 4.17, "neighbours": 1, "spins": "opposed", "J_meV": -3.3}, {"pair": "Co–Co", "distance_Å": 4.59, "neighbours": 2, "spins": "opposed", "J_meV": -5.3}, {"pair": "Co–Co", "distance_Å": 4.75, "neighbours": 1, "spins": "parallel", "J_meV": -3.4}]}, "ground_state": {"method": "r²SCAN", "program": "dft", "energy_above_hull_meV_per_atom": 86, "magnetic_order": "antiferromagnetic"}, "notes_on_the_results": {"notes": ["In this calculation it is a metal. The moment on Y (0.19 μB) counts as induced, and not as a spin. Induced moments are by Hirshfeld's partitioning. The spins of Co are given the atoms' own moments, by Hirshfeld's partitioning, since the DFT code's figure for the moment that turns with each is much smaller, or of the other sign. The magnons depend on that choice, and are rough.", "All of one atom's couplings add up to: Co +116 meV. In such a sum each counts as positive where it favours this order. The model fades them out between 12 and 24 Å, and each sum is of the faded ones, though the chief couplings are given whole. In the model, parallel spins lie 36 meV per spin above this order, with the structure held.", "In the model this order is stable against every small turn, so no spiral, canting or other order lies lower.", "Moments this small change their size as they turn, which the model leaves out, so the temperatures may be wrong by a factor of two or more.", "The magnons are from linear spin-wave theory without anisotropy. The higher magnons would be broadened by the electrons' spin flips. The model holds these small moments at a fixed size, so its magnons may be far off.", "The response is on a k-mesh of 486 points, with a smearing of 0.1 eV.", "A metal's distant couplings converge slowly. In our test on 142 metals of up to 16 atoms, by the force theorem, a k-mesh 1.5 times as fine, with the couplings faded out by 36 Å, changed the mean-field temperature by a median 1%. It changed those stiffnesses and magnon speeds that we would give as values by a median 3%, and one in ten by over 14%, and it reversed the order's stability against small turns in 9 of the metals.", "The remaining notes are on the crystal's structure and ground state.", "Another structure of this formula, one from Alexandria in space group Immm, lies 31 meV per atom below the crystal."]}, "run_times": {"this_property": ["r²SCAN single point (10 atoms, 90 k-points, spin-polarised, light settings): 9 s on 16 vCPUs (AMD EPYC).", "r²SCAN single point with exchange couplings (10 atoms, 486 k-points, spin-polarised): 20 min on 16 vCPUs (Intel Xeon).", "UppASD, classical Heisenberg Monte Carlo temperature scan with the model's ground state and spin waves (4 spins and 2,506 couplings per cell, supercells of some thousands of spins): 8.2 min on 4 vCPUs (Intel Xeon).", "Together these used 5.8 vCPU-hours."]}}